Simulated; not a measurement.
{"material": "Al(001) on HfO₂(100) (polar orthorhombic hafnia structure)", "family": "metal films on ceramics with which they would react", "design": {"metal": "Al(001)", "substrate": "o-HfO2(100)"}, "interface": "Al(001) on HfO₂(100) (polar orthorhombic hafnia structure)", "metal_structure": "fcc", "model": "A clean film on a clean face, at 0 K. It is strained to a common cell with at least six of its atoms to a layer, and never to a smaller one or a multiple of that, even where the two lattices match, so it usually meets the face at many different sites. The work of adhesion is the work to part them, or twice the metal's surface energy if that is less. The contact angle follows from it by the Young–Dupré equation.", "method": "r²SCAN+rVV10 with PAW at 450 eV, in the DFT code. The learned potential PET-MAD searched for the face's reconstruction and the film's placing, and DFT relaxed the lowest that it found, with the ceramic's lower half held and the film's outer layers rigid. There is no dipole correction. Each material's crystal and surface energy, and an insulator's band edges, were calculated once beforehand, and aren't among this design's timed runs.", "check_against_measurements": {"summary": "This method failed its check. On 45 pairs that would react, changes in the work of adhesion were 1.3 J/m² from those of liquid drops, mostly read at second hand, where 0.45 was allowed and predicting none gives 0.94. Under half of the large changes had the right sign. The drops' works were divided by 0.78, for temperature. A real drop lies on the products of its reaction, while this film lies on the unreacted crystal. The angle was not scored, and the height and any barrier are unchecked.", "properties": {}}, "caution": "Some of these results are doubtful; see the notes after them.", "work_of_adhesion_J_per_m2": 1.12, "work_to_part_J_per_m2": 1.12, "work_to_part_before_sides_relax_J_per_m2": 1.99, "work_to_part_by_PET_MAD_J_per_m2": 0.92, "given_back_as_sides_relax_J_per_m2": {"film": 0.3, "ceramic": 0.57}, "contact_angle_degrees": 94, "metal_surface_energy_J_per_m2": 1.2, "ceramic_surface_energy_mean_of_both_faces_J_per_m2": 1.98, "first_layer_above_highest_ceramic_atom_angstrom": 1.51, "first_layer_to_nearest_ceramic_atom": {"Al–O": {"least_angstrom": 1.81, "mean_angstrom": 2.32, "film_atoms": 13, "film_atoms_near_the_least": 8, "near_means_within_angstrom": 0.35}, "Al–Hf": {"least_angstrom": 2.93, "mean_angstrom": 3.07, "film_atoms": 13, "film_atoms_near_the_least": 13, "near_means_within_angstrom": 0.35}}, "in_the_top_angstrom_of_a_cell_of_the_bare_face": "2 O and 1 Hf", "area_angstrom2": 101.3, "film_principal_strains": [-0.008, -0.0133], "angle_as_laid_between_film_shortest_in_plane_bond_and_face_shortest_repeat_degrees": 33.5, "k_mesh": [3, 3, 1], "electron_barrier_with_HSE06_edges_eV": 1.47, "ceramic_HSE06_gap_on_its_mesh_eV": 6.14, "barrier_range_over_the_middle_atoms_eV": 0.39, "barrier_definition": "The bulk's HSE06 conduction edge, lined up on the electrostatic potential at the slab's middle atoms, less the slab's r²SCAN+rVV10 Fermi level. The range is the span of those atoms' line-ups. That span is between single sites of a thin, relaxed slab, and isn't the mean's error. In 173 test designs the innermost atoms alone moved the mean by at most about 0.25 eV.", "bulk_HSE06_and_r2SCAN_edges_seconds_on_16_CPUs": 103, "crystals": ["HfO₂ is indexed in Pca21, with a = 5.230 Å, b = 5.018 Å, c = 5.045 Å, as DFT relaxed it. It started from the Materials Project's entry mp-685097, which PET-MAD relaxed first."], "structure_relaxed_by_PET_MAD": {"cell_angstrom": [[10.036, 0.0, 0.0], [0.0, 10.09, 0.0], [0.0, 0.0, 28.999]], "elements": ["O", "O", "O", "O", "O", "O", "O", "O", "Hf", "Hf", "Hf", "Hf", "Hf", "Hf", "Hf", "Hf", "O", "O", "O", "O", "O", "O", "O", "O", "O", "O", "O", "O", "O", "O", "O", "O", "Hf", "Hf", "Hf", "Hf", "Hf", "Hf", "Hf", "Hf", "O", "O", "O", "O", "O", "O", "O", "O", "O", "O", "O", "O", "O", "O", "O", "O", "Hf", "Hf", "Hf", "Hf", "Hf", "Hf", "Hf", "Hf", "O", "O", "O", "O", "O", "O", "O", "O", "O", "O", "O", "O", "O", "O", "O", "O", "Hf", "Hf", "Hf", "Hf", "Hf", "Hf", "Hf", "Hf", "O", "O", "O", "O", "O", "O", "O", "O", "Al", "Al", "Al", "Al", "Al", "Al", "Al", "Al", "Al", "Al", "Al", "Al", "Al", "Al", "Al", "Al", "Al", "Al", "Al", "Al", "Al", "Al", "Al", "Al", "Al", "Al", "Al", "Al", "Al", "Al", "Al", "Al", "Al", "Al", "Al", "Al", "Al", "Al", "Al", "Al", "Al", "Al", "Al", "Al", "Al", "Al", "Al", "Al", "Al", "Al", "Al", "Al"], "positions_angstrom": [[5.047, 1.264, 5.5], [5.047, 6.309, 5.5], [0.029, 1.264, 5.5], [0.029, 6.309, 5.5], [2.472, 3.974, 5.725], [2.472, 9.019, 5.725], [7.49, 3.974, 5.725], [7.49, 9.019, 5.725], [1.206, 2.541, 6.446], [1.206, 7.586, 6.446], [6.223, 2.541, 6.446], [6.223, 7.586, 6.446], [3.811, 5.145, 6.627], [3.811, 0.1, 6.627], [8.829, 5.145, 6.627], [8.829, 0.1, 6.627], [2.745, 1.667, 7.285], [2.745, 6.712, 7.285], [7.763, 1.667, 7.285], [7.763, 6.712, 7.285], [0.121, 3.818, 7.59], [0.121, 8.863, 7.59], [5.139, 3.818, 7.59], [5.139, 8.863, 7.59], [0.131, 1.307, 8.073], [0.131, 6.352, 8.073], [5.148, 1.307, 8.073], [5.148, 6.352, 8.073], [2.789, 4.288, 8.456], [2.789, 9.333, 8.456], [7.807, 4.288, 8.456], [7.807, 9.333, 8.456], [3.814, 2.564, 9.026], [3.814, 7.609, 9.026], [8.832, 2.564, 9.026], [8.832, 7.609, 9.026], [1.154, 5.08, 9.335], [1.154, 0.035, 9.335], [6.172, 5.08, 9.335], [6.172, 0.035, 9.335], [2.147, 1.83, 9.875], [2.147, 6.874, 9.875], [7.165, 1.83, 9.875], [7.165, 6.874, 9.875], [4.814, 3.781, 10.414], [4.814, 8.826, 10.414], [9.832, 3.781, 10.414], [9.832, 8.826, 10.414], [4.814, 1.258, 10.576], [4.814, 6.303, 10.576], [9.832, 1.258, 10.576], [9.832, 6.303, 10.576], [2.145, 4.338, 11.156], [2.154, 9.379, 11.15], [7.189, 4.318, 11.117], [7.188, 9.342, 11.1], [1.172, 2.524, 11.606], [1.195, 7.569, 11.603], [6.143, 2.564, 11.602], [6.172, 7.589, 11.604], [3.815, 5.101, 11.945], [3.838, 0.044, 11.94], [8.873, 5.053, 11.934], [8.866, -0.024, 11.91], [2.812, 1.797, 12.563], [2.859, 6.889, 12.528], [7.734, 1.667, 12.552], [7.79, 6.763, 12.582], [0.16, 3.743, 13.009], [0.192, 8.79, 12.994], [5.098, 3.825, 12.944], [5.151, 8.87, 12.955], [0.119, 1.195, 13.276], [0.121, 6.219, 13.378], [5.158, 1.304, 13.329], [5.184, 6.355, 13.326], [2.8, 4.326, 13.873], [2.878, 9.395, 13.848], [7.794, 4.185, 13.674], [7.812, 9.242, 13.682], [3.788, 2.579, 14.322], [3.855, 7.644, 14.305], [8.804, 2.511, 14.142], [8.876, 7.623, 14.228], [1.105, 4.939, 14.688], [1.178, -0.032, 14.567], [6.239, 5.084, 14.49], [6.222, 0.039, 14.495], [1.997, 1.795, 15.11], [2.14, 6.75, 15.015], [7.699, 1.306, 15.355], [7.656, 6.464, 15.338], [5.364, 3.516, 15.375], [5.416, 8.554, 15.458], [-0.258, 3.559, 15.616], [-0.188, 8.867, 15.599], [16.035, 3.632, 17.116], [10.289, 5.764, 17.656], [7.536, 5.925, 17.085], [14.838, 6.108, 17.25], [12.388, 6.911, 16.822], [10.078, 9.457, 17.338], [7.347, 11.196, 17.198], [15.738, 8.855, 17.298], [12.884, 9.391, 17.323], [11.835, 11.809, 16.977], [8.962, 3.494, 17.304], [14.637, 11.353, 17.101], [12.794, 4.2, 17.495], [7.071, 2.92, 19.524], [10.872, 3.709, 19.407], [8.518, 5.293, 19.57], [14.817, 4.513, 19.445], [12.428, 6.031, 19.534], [10.094, 7.676, 19.468], [7.863, 9.246, 19.19], [16.383, 6.945, 19.333], [13.981, 8.291, 19.474], [11.68, 9.964, 19.586], [9.417, 11.542, 19.139], [15.528, 10.689, 19.555], [13.238, 12.291, 19.434], [16.697, 4.886, 21.505], [10.521, 5.662, 21.505], [8.205, 7.215, 21.505], [14.381, 6.439, 21.505], [12.065, 7.991, 21.505], [9.749, 9.543, 21.505], [7.433, 11.095, 21.505], [15.925, 8.767, 21.505], [13.609, 10.319, 21.505], [11.293, 11.872, 21.505], [8.977, 3.334, 21.505], [15.153, 12.648, 21.505], [12.837, 4.11, 21.505], [7.047, 2.946, 23.499], [10.907, 3.722, 23.499], [8.591, 5.274, 23.499], [14.767, 4.498, 23.499], [12.451, 6.05, 23.499], [10.135, 7.603, 23.499], [7.819, 9.155, 23.499], [16.311, 6.827, 23.499], [13.995, 8.379, 23.499], [11.679, 9.931, 23.499], [9.363, 11.483, 23.499], [15.539, 10.707, 23.499], [13.223, 12.26, 23.499]]}, "structure_relaxed_by_DFT": {"cell_angstrom": [[10.036, 0.0, 0.0], [0.0, 10.09, 0.0], [0.0, 0.0, 28.999]], "elements": ["O", "O", "O", "O", "O", "O", "O", "O", "Hf", "Hf", "Hf", "Hf", "Hf", "Hf", "Hf", "Hf", "O", "O", "O", "O", "O", "O", "O", "O", "O", "O", "O", "O", "O", "O", "O", "O", "Hf", "Hf", "Hf", "Hf", "Hf", "Hf", "Hf", "Hf", "O", "O", "O", "O", "O", "O", "O", "O", "O", "O", "O", "O", "O", "O", "O", "O", "Hf", "Hf", "Hf", "Hf", "Hf", "Hf", "Hf", "Hf", "O", "O", "O", "O", "O", "O", "O", "O", "O", "O", "O", "O", "O", "O", "O", "O", "Hf", "Hf", "Hf", "Hf", "Hf", "Hf", "Hf", "Hf", "O", "O", "O", "O", "O", "O", "O", "O", "Al", "Al", "Al", "Al", "Al", "Al", "Al", "Al", "Al", "Al", "Al", "Al", "Al", "Al", "Al", "Al", "Al", "Al", "Al", "Al", "Al", "Al", "Al", "Al", "Al", "Al", "Al", "Al", "Al", "Al", "Al", "Al", "Al", "Al", "Al", "Al", "Al", "Al", "Al", "Al", "Al", "Al", "Al", "Al", "Al", "Al", "Al", "Al", "Al", "Al", "Al", "Al"], "positions_angstrom": [[5.047, 1.264, 5.5], [5.047, 6.309, 5.5], [0.029, 1.264, 5.5], [0.029, 6.309, 5.5], [2.472, 3.974, 5.725], [2.472, 9.019, 5.725], [7.49, 3.974, 5.725], [7.49, 9.019, 5.725], [1.206, 2.541, 6.446], [1.206, 7.586, 6.446], [6.223, 2.541, 6.446], [6.223, 7.586, 6.446], [3.811, 5.145, 6.627], [3.811, 0.1, 6.627], [8.829, 5.145, 6.627], [8.829, 0.1, 6.627], [2.745, 1.667, 7.285], [2.745, 6.712, 7.285], [7.763, 1.667, 7.285], [7.763, 6.712, 7.285], [0.121, 3.818, 7.59], [0.121, 8.863, 7.59], [5.139, 3.818, 7.59], [5.139, 8.863, 7.59], [0.131, 1.307, 8.073], [0.131, 6.352, 8.073], [5.148, 1.307, 8.073], [5.148, 6.352, 8.073], [2.789, 4.288, 8.456], [2.789, 9.333, 8.456], [7.807, 4.288, 8.456], [7.807, 9.333, 8.456], [3.814, 2.564, 9.026], [3.814, 7.609, 9.026], [8.832, 2.564, 9.026], [8.832, 7.609, 9.026], [1.154, 5.08, 9.335], [1.154, 0.035, 9.335], [6.172, 5.08, 9.335], [6.172, 0.035, 9.335], [2.147, 1.83, 9.875], [2.147, 6.874, 9.875], [7.165, 1.83, 9.875], [7.165, 6.874, 9.875], [4.814, 3.781, 10.414], [4.814, 8.826, 10.414], [9.832, 3.781, 10.414], [9.832, 8.826, 10.414], [4.814, 1.258, 10.576], [4.814, 6.303, 10.576], [9.832, 1.258, 10.576], [9.832, 6.303, 10.576], [2.138, 4.354, 11.117], [2.144, 9.401, 11.115], [7.186, 4.331, 11.085], [7.181, 9.359, 11.071], [1.166, 2.523, 11.641], [1.185, 7.565, 11.642], [6.128, 2.569, 11.642], [6.159, 7.597, 11.646], [3.791, 5.116, 11.984], [3.821, 0.052, 11.968], [8.863, 5.063, 11.96], [8.854, -0.019, 11.947], [2.823, 1.826, 12.528], [2.874, 6.933, 12.482], [7.749, 1.699, 12.528], [7.803, 6.783, 12.548], [0.176, 3.761, 12.989], [0.202, 8.809, 12.972], [5.135, 3.869, 12.915], [5.174, 8.909, 12.934], [0.119, 1.21, 13.259], [0.142, 6.239, 13.336], [5.161, 1.344, 13.311], [5.172, 6.395, 13.308], [2.813, 4.353, 13.795], [2.882, 9.417, 13.788], [7.818, 4.22, 13.658], [7.822, 9.248, 13.666], [3.804, 2.626, 14.348], [3.873, 7.695, 14.341], [8.827, 2.545, 14.156], [8.912, 7.636, 14.25], [1.134, 4.947, 14.694], [1.201, -0.003, 14.576], [6.25, 5.143, 14.483], [6.238, 0.081, 14.509], [1.995, 1.818, 15.066], [2.176, 6.719, 14.963], [7.708, 1.344, 15.314], [7.584, 6.572, 15.288], [5.377, 3.571, 15.353], [5.426, 8.582, 15.443], [-0.227, 3.53, 15.626], [-0.18, 8.857, 15.586], [16.105, 3.697, 17.039], [10.268, 5.829, 17.508], [7.55, 5.995, 17.016], [14.842, 6.165, 17.196], [12.402, 6.943, 16.744], [10.039, 9.556, 17.265], [7.352, 11.223, 17.14], [15.801, 8.917, 17.228], [12.912, 9.43, 17.174], [11.702, 11.843, 16.909], [8.912, 3.549, 17.263], [14.616, 11.431, 16.984], [12.866, 4.179, 17.355], [7.109, 2.942, 19.376], [10.923, 3.724, 19.257], [8.554, 5.285, 19.43], [14.824, 4.492, 19.333], [12.463, 6.034, 19.363], [10.112, 7.682, 19.336], [7.875, 9.245, 19.119], [16.375, 6.927, 19.261], [14.006, 8.313, 19.305], [11.691, 9.959, 19.431], [9.424, 11.556, 19.093], [15.582, 10.723, 19.403], [13.256, 12.262, 19.271], [16.717, 4.898, 21.36], [10.541, 5.674, 21.36], [8.225, 7.226, 21.36], [14.401, 6.45, 21.36], [12.085, 8.002, 21.36], [9.769, 9.554, 21.36], [7.453, 11.107, 21.36], [15.945, 8.778, 21.36], [13.629, 10.331, 21.36], [11.313, 11.883, 21.36], [8.997, 3.346, 21.36], [15.173, 12.659, 21.36], [12.857, 4.122, 21.36], [7.067, 2.957, 23.354], [10.927, 3.734, 23.354], [8.611, 5.286, 23.354], [14.787, 4.51, 23.354], [12.471, 6.062, 23.354], [10.155, 7.614, 23.354], [7.839, 9.166, 23.354], [16.331, 6.838, 23.354], [14.015, 8.39, 23.354], [11.699, 9.943, 23.354], [9.383, 11.495, 23.354], [15.559, 10.719, 23.354], [13.243, 12.271, 23.354]]}, "notes_on_the_results": {"warnings": ["The first layer's atoms have moved sideways against one another by 0.7 Å in rms, so that layer has turned or rearranged under the rest of the film, and the results are for that structure. In PET-MAD this placing takes 0.92 J/m² to part, against a median of 0.82 for all 16.", "By PET-MAD's energies of known phases, these two would react, by 0.17 eV an atom. This is their contact before any new phase has grown."]}, "run_times": ["search of a film's placings with PET-MAD (148 atoms): 295 s on 16 vCPUs (AMD EPYC).", "r²SCAN+rVV10 relaxation of a slab, 5 runs (52 to 148 atoms): 23 to 1,460 s each on 16 vCPUs (AMD EPYC, Intel Xeon).", "r²SCAN+rVV10 levels of a slab (148 atoms): 174 s on 16 vCPUs (AMD EPYC)."]}